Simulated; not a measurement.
{"formula": "CaAuSi", "space_group": "Imm2", "property": "electric field gradients and quadrupole couplings", "method": {"name": "r²SCAN", "program": "dft", "known_error": "These runs use's own PAW data, which differ from the ground state's."}, "notes": ["The gradients are for atoms at rest. Vzz is the tensor's principal value of largest size. A coupling is the size of eQVzz/h, for the isotope's tabulated quadrupole moment Q (Stone, IAEA, INDC(NDS)-0833, 2021). A site's number counts its element's sites in the structure's order.", "Spin–orbit coupling is left out, which can move the gradients at and beside Au. In our tests it moved some heavy elements' by next to nothing, and Bi's in Bi₂Se₃ by over half."], "caution": "Some of these results are doubtful; see the notes after them.", "structure": {"cell": {"a": 4.445, "b": 7.085, "c": 7.632}, "sites": [["Ca", "2a", 0, 0, 0], ["Ca", "2b", 0, 0.5, 0.0755], ["Au", "4d", 0, 0.2221, 0.3745], ["Si", "4d", 0, 0.3207, 0.7071]], "relaxed_in": "r²SCAN", "starting_structure": "a calculated one from the Open Quantum Materials Database"}, "values": {"sites": {"Ca1": {"Vzz_1e21_V_per_m2": 1.41, "asymmetry": 0.6, "isotope": "43Ca", "quadrupole_coupling_size_MHz": 1.39, "highest_NQR_line_MHz": 0.287}, "Ca2": {"Vzz_1e21_V_per_m2": 1.11, "asymmetry": 0.29, "isotope": "43Ca", "quadrupole_coupling_size_MHz": 1.1, "highest_NQR_line_MHz": 0.233}, "Au": {"Vzz_1e21_V_per_m2": 45.4, "asymmetry": 0.16, "Vzz_axis": "at 89° to its shortest bond (to Si)", "isotope": "197Au", "quadrupole_coupling_size_MHz": 601, "highest_NQR_line_MHz": 302}, "Si": {"Vzz_1e21_V_per_m2": 2.38, "asymmetry": 0.02}}}, "ground_state": {"method": "r²SCAN", "program": "dft", "energy_above_hull_meV_per_atom": 0, "magnetic_order": "none"}, "notes_on_the_results": {"notes": ["By Löwdin's projections in the DFT code, Au's d orbitals hold 9.60 electrons, and dxy + dx²−y² − (dxz + dyz)/2 − dz² is −0.05, with z along the axis of Vzz. These counts move charge from anions to cations, so they compare only between sites with like neighbours, and to about 0.03 electron. A positive imbalance makes Vzz more positive, but uneven p orbitals, which aren't counted, often outweigh it.", "The gradient at Au is less sure than the known error says. Those of linear gold(I) were 11 to 38% too small, and those of square-planar gold(III) up to 1.9 mm/s off, most of all where the measured one is near zero.", "At Ca1, Ca2 and Si, a coarser mesh of k-points may change the gradient by up to a quarter, or by 0.04 × 10²¹ V/m² where it is small."]}, "run_times": {"this_property": ["r²SCAN single point with electric field gradients (6 atoms, 3,456 k-points): 1.9 min on 4 vCPUs (Intel Xeon).", "r²SCAN single point with electric field gradients on a coarser k-mesh as a check (6 atoms, 2,025 k-points): 38 s on 4 vCPUs (Intel Xeon).", "r²SCAN single point (6 atoms, 768 k-points): 22 s on 4 vCPUs (AMD EPYC).", "Together these used 12 vCPU-minutes."]}}